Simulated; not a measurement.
{"formula": "ScIr2Sn2", "space_group": "Pmmn", "property": "orbital make-up of the electronic states", "method": {"name": "r²SCAN, with Löwdin's projections of the states", "program": "our DFT code", "known_error": "In our tests on 61 crystals, our DFT code and VASP agreed within 0.05 eV on a centre and 1 point on a share nine times in ten, but another choice of orbitals often changes a share by 10 to 60% of itself, and typically moves a centre by 0.1 eV, or by 0.3 for an early metal's d and 0.7 for a metal's p."}, "notes": ["Our DFT code projects the states on free atoms' orbitals, made orthogonal by Löwdin's method, and our own script averages over energy, so counts and shares are approximate.", "A shell's centre is the mean energy of the middle 80% of its filled states, over all its element's atoms, and its marks are the means around their 10% and 90% points. Its count includes its share of the bonds, so a formally empty shell has one too.", "Energies are from the Fermi level, and states are counted down to −12 eV, or −17 for Sc 3d, Sn 5s and Sn 5p. A shell may have gaps between its marks, so its centre is a mean and needn't be a level. Weight in a distant band can pull a mark far out, and the centre too.", "Densities of states are of both spins, and are converged to about 5%, except beside narrow peaks and in dips. Those at the Fermi level are averaged over about 0.1 eV, so beside a steep edge they take in its tail.", "The rest of the states lies in shells that aren't named, such as most elements' outer s, or in no orbital, as between the atoms. Most metals' empty p shells aren't projected on, so their neighbours' counts and shares take in part of that weight.", "The d shell of Sc is wide enough to take in part of the neighbours' states, so its weight in the filled states and at the Fermi level can be too high.", "These states are calculated without spin–orbit coupling, which would split Ir 5d and Sn 5p."], "values": {"filled_shells": {"Sc 3d": {"electrons_per_atom": 1.8, "centre_eV": -2.64, "lower_mark_eV": -6.0, "upper_mark_eV": -0.5}, "Ir 5d": {"electrons_per_atom": 8.2, "centre_eV": -2.93, "lower_mark_eV": -4.9, "upper_mark_eV": -1.5}, "Sn 5s": {"electrons_per_atom": 1.4, "centre_eV": -8.13, "lower_mark_eV": -10.2, "upper_mark_eV": -3.0}, "Sn 5p": {"electrons_per_atom": 2.7, "centre_eV": -3.81, "lower_mark_eV": -7.1, "upper_mark_eV": -0.8}}, "states_at_the_fermi_level_per_eV_per_atom": 0.27, "mean_states_per_eV_per_atom_in_ranges_from_the_fermi_level": {"−1.5 to 0 eV": 0.47, "−0.3 to 0 eV": 0.36, "0 to 0.3 eV": 0.23, "0 to 1.5 eV": 0.4}, "shares_at_the_fermi_level_percent": {"Sn 5p": 33, "Ir 5d": 30, "Sc 3d": 21, "Sn 5s": 7, "the rest": 10}, "states_at_the_fermi_level_per_eV_per_atom_of_its_element": {"Sc 3d": 0.28, "Ir 5d": 0.2, "Sn 5s": 0.046, "Sn 5p": 0.22}}, "structure": {"origin_choice": 2, "cell": {"a": 4.353, "b": 4.493, "c": 9.871}, "sites": [["Sc", "2a", 0.25, 0.25, 0.1755], ["Ir", "2b", 0.25, 0.75, 0.3348], ["Ir", "2b", 0.25, 0.75, 0.9969], ["Sn", "2a", 0.25, 0.25, 0.4929], ["Sn", "2a", 0.25, 0.25, 0.827]], "relaxed_in": "r²SCAN", "starting_structure": "a calculated one from the Alexandria database"}, "ground_state": {"method": "r²SCAN", "program": "our DFT code", "energy_above_hull_meV_per_atom": 24, "magnetic_order": "none"}, "notes_on_the_results": {"notes": ["Within 1.5 eV of the Fermi level the density of states, per eV and atom and averaged over about 0.1 eV, is highest (0.62) at the lower end of that range. Within 1.5 eV of the Fermi level it is lowest (0.21) at +0.20 eV."]}, "run_times": {"this_property": ["Our DFT code, r²SCAN single point with density of states (10 atoms, 256 k-points, 1,575-point k-mesh for the density of states): 26 s on 16 vCPUs (AMD EPYC)."]}}